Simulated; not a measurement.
{"series": "on α-cristobalite SiO₂(101) with 4.9 single silanols per nm²: first GaCl₃ monomer binds at O–H and loses Cl as HCl; and in this step a molecule binds to the grafted group, whose Cl leaves with one SiMe₃", "what_changes": "the molecule", "about": "These values are gathered from the members' own records, and the series may have further members that aren't given here. A pair of members is compared in the methods that have both. The methods disagree on it if two put it in opposite orders, each by more than any stated margin, and it's otherwise too close to tell if one is within that margin. Signs are counted likewise. A percentage is null where the mean size is within the margin. Agreement between methods doesn't show that they're right.", "quantities": [{"quantity": "the barrier from the lowest earlier minimum on the surface to the saddle, in eV", "methods_and_checks": ["Plane-wave PAW DFT on slabs in VASP 6.6.1, with no zero-point terms. A learned potential proposed the structures, r²SCAN+rVV10 converged them, and any other method is a single point on those. This sort of step hasn't been checked against measurements. Where 17 of our saddles' energies from the gas were set against experiments, mostly for small molecules on silicon and metals, r²SCAN+rVV10 was off by 0.38 eV on average (70% of their mean size), and too low in 16. On the same structures the error was 0.30 eV (55%) in rev-vdW-DF2, 0.28 eV (51%) in RPBE. These checks, and any counts of repeated searches, are from calculations in our DFT code, another code. On our DFT code's structures for 81 cases, VASP's barriers and energies differed from that code's by a mean 0.016 eV in r²SCAN+rVV10 (1.4% of their mean size), by 0.009 eV or less in HSE06-D3(BJ) and RPBE (under 1%), and by 0.031 eV in rev-vdW-DF2 (3%). In the 38 quickest of 64 cases that were repeated whole, r²SCAN+rVV10's values differed by a median 0.013 eV (1%). But three of those searches ended with another path or site, and had values up to fourfold, or 1.5 eV, apart. RPBE has no dispersion term, so can put a state that dispersion binds, as it does a large adsorbed molecule, far too high. The methods' agreement is therefore also counted without it. A value “on a cluster” is a hybrid's on the slab, corrected to the named method on a cluster that is cut from it, and so isn't independent of that hybrid's."], "members": [{"member": "Se(SiMe₃)₂", "r²SCAN+rVV10": 1.06, "HSE06-D3(BJ)": 1.13, "rev-vdW-DF2": 0.99, "RPBE": 1.25, "ωB97M-V on a cluster": 1.08}, {"member": "Te(SiMe₃)₂", "r²SCAN+rVV10": 1.11, "HSE06-D3(BJ)": 1.15, "rev-vdW-DF2": 1.0, "RPBE": 1.18, "ωB97M-V on a cluster": 1.09}], "agreement": {"margin": 0.03, "all methods but RPBE and ωB97M-V on a cluster": {"on_each_member's_sign": {"agree": 2, "disagree": 0}, "on_each_pair's_order": {"agree": 0, "disagree": 0, "too_close_to_tell": 1}}, "all methods": {"on_each_member's_sign": {"agree": 2, "disagree": 0}, "on_each_pair's_order": {"agree": 0, "disagree": 1}}, "HSE06-D3(BJ) against r²SCAN+rVV10": {"on_each_member's_sign": {"agree": 2, "disagree": 0}, "on_each_pair's_order": {"agree": 0, "disagree": 0, "too_close_to_tell": 1}, "mean_difference": 0.055, "mean_absolute_difference_as_percent_of_the_mean_size": 5.1, "mean_absolute_difference_in_changes_between_members_as_percent_of_their_mean_size": 60.0}, "rev-vdW-DF2 against r²SCAN+rVV10": {"on_each_member's_sign": {"agree": 2, "disagree": 0}, "on_each_pair's_order": {"agree": 0, "disagree": 0, "too_close_to_tell": 1}, "mean_difference": -0.09, "mean_absolute_difference_as_percent_of_the_mean_size": 8.3, "mean_absolute_difference_in_changes_between_members_as_percent_of_their_mean_size": 80.0}, "RPBE against r²SCAN+rVV10": {"on_each_member's_sign": {"agree": 2, "disagree": 0}, "on_each_pair's_order": {"agree": 0, "disagree": 1}, "mean_difference": 0.13, "mean_absolute_difference_as_percent_of_the_mean_size": 12.0, "mean_absolute_difference_in_changes_between_members_as_percent_of_their_mean_size": 240.0}, "ωB97M-V on a cluster against r²SCAN+rVV10": {"on_each_member's_sign": {"agree": 2, "disagree": 0}, "on_each_pair's_order": {"agree": 0, "disagree": 0, "too_close_to_tell": 1}, "mean_difference": 0.0, "mean_absolute_difference_as_percent_of_the_mean_size": 1.8, "mean_absolute_difference_in_changes_between_members_as_percent_of_their_mean_size": 80.0}}}, {"quantity": "the largest rise on the whole way from the reactants to the products, any desorption included, in eV", "methods_and_checks": ["Plane-wave PAW DFT on slabs in VASP 6.6.1, with no zero-point terms. A learned potential proposed the structures, r²SCAN+rVV10 converged them, and any other method is a single point on those. This sort of step hasn't been checked against measurements. Where 17 of our saddles' energies from the gas were set against experiments, mostly for small molecules on silicon and metals, r²SCAN+rVV10 was off by 0.38 eV on average (70% of their mean size), and too low in 16. On the same structures the error was 0.30 eV (55%) in rev-vdW-DF2, 0.28 eV (51%) in RPBE. These checks, and any counts of repeated searches, are from calculations in our DFT code, another code. On our DFT code's structures for 81 cases, VASP's barriers and energies differed from that code's by a mean 0.016 eV in r²SCAN+rVV10 (1.4% of their mean size), by 0.009 eV or less in HSE06-D3(BJ) and RPBE (under 1%), and by 0.031 eV in rev-vdW-DF2 (3%). In the 38 quickest of 64 cases that were repeated whole, r²SCAN+rVV10's values differed by a median 0.013 eV (1%). But three of those searches ended with another path or site, and had values up to fourfold, or 1.5 eV, apart. RPBE has no dispersion term, so can put a state that dispersion binds, as it does a large adsorbed molecule, far too high. The methods' agreement is therefore also counted without it. A value “on a cluster” is a hybrid's on the slab, corrected to the named method on a cluster that is cut from it, and so isn't independent of that hybrid's."], "members": [{"member": "Se(SiMe₃)₂", "r²SCAN+rVV10": 1.06, "HSE06-D3(BJ)": 1.13, "rev-vdW-DF2": 0.99, "RPBE": 1.25, "ωB97M-V on a cluster": 1.08}, {"member": "Te(SiMe₃)₂", "r²SCAN+rVV10": 1.11, "HSE06-D3(BJ)": 1.15, "rev-vdW-DF2": 1.0, "RPBE": 1.18, "ωB97M-V on a cluster": 1.09}], "agreement": {"margin": 0.03, "all methods but RPBE and ωB97M-V on a cluster": {"on_each_member's_sign": {"agree": 2, "disagree": 0}, "on_each_pair's_order": {"agree": 0, "disagree": 0, "too_close_to_tell": 1}}, "all methods": {"on_each_member's_sign": {"agree": 2, "disagree": 0}, "on_each_pair's_order": {"agree": 0, "disagree": 1}}, "HSE06-D3(BJ) against r²SCAN+rVV10": {"on_each_member's_sign": {"agree": 2, "disagree": 0}, "on_each_pair's_order": {"agree": 0, "disagree": 0, "too_close_to_tell": 1}, "mean_difference": 0.055, "mean_absolute_difference_as_percent_of_the_mean_size": 5.1, "mean_absolute_difference_in_changes_between_members_as_percent_of_their_mean_size": 60.0}, "rev-vdW-DF2 against r²SCAN+rVV10": {"on_each_member's_sign": {"agree": 2, "disagree": 0}, "on_each_pair's_order": {"agree": 0, "disagree": 0, "too_close_to_tell": 1}, "mean_difference": -0.09, "mean_absolute_difference_as_percent_of_the_mean_size": 8.3, "mean_absolute_difference_in_changes_between_members_as_percent_of_their_mean_size": 80.0}, "RPBE against r²SCAN+rVV10": {"on_each_member's_sign": {"agree": 2, "disagree": 0}, "on_each_pair's_order": {"agree": 0, "disagree": 1}, "mean_difference": 0.13, "mean_absolute_difference_as_percent_of_the_mean_size": 12.0, "mean_absolute_difference_in_changes_between_members_as_percent_of_their_mean_size": 240.0}, "ωB97M-V on a cluster against r²SCAN+rVV10": {"on_each_member's_sign": {"agree": 2, "disagree": 0}, "on_each_pair's_order": {"agree": 0, "disagree": 0, "too_close_to_tell": 1}, "mean_difference": 0.0, "mean_absolute_difference_as_percent_of_the_mean_size": 1.8, "mean_absolute_difference_in_changes_between_members_as_percent_of_their_mean_size": 80.0}}}, {"quantity": "the saddle's energy from the gas, in eV", "methods_and_checks": ["Plane-wave PAW DFT on slabs in VASP 6.6.1, with no zero-point terms. A learned potential proposed the structures, r²SCAN+rVV10 converged them, and any other method is a single point on those. This sort of step hasn't been checked against measurements. Where 17 of our saddles' energies from the gas were set against experiments, mostly for small molecules on silicon and metals, r²SCAN+rVV10 was off by 0.38 eV on average (70% of their mean size), and too low in 16. On the same structures the error was 0.30 eV (55%) in rev-vdW-DF2, 0.28 eV (51%) in RPBE. These checks, and any counts of repeated searches, are from calculations in our DFT code, another code. On our DFT code's structures for 81 cases, VASP's barriers and energies differed from that code's by a mean 0.016 eV in r²SCAN+rVV10 (1.4% of their mean size), by 0.009 eV or less in HSE06-D3(BJ) and RPBE (under 1%), and by 0.031 eV in rev-vdW-DF2 (3%). In the 38 quickest of 64 cases that were repeated whole, r²SCAN+rVV10's values differed by a median 0.013 eV (1%). But three of those searches ended with another path or site, and had values up to fourfold, or 1.5 eV, apart. RPBE has no dispersion term, so can put a state that dispersion binds, as it does a large adsorbed molecule, far too high. The methods' agreement is therefore also counted without it. A value “on a cluster” is a hybrid's on the slab, corrected to the named method on a cluster that is cut from it, and so isn't independent of that hybrid's."], "members": [{"member": "Se(SiMe₃)₂", "r²SCAN+rVV10": -0.02, "HSE06-D3(BJ)": -0.14, "rev-vdW-DF2": -0.1, "RPBE": 1.26, "ωB97M-V on a cluster": -0.06}, {"member": "Te(SiMe₃)₂", "r²SCAN+rVV10": -0.11, "HSE06-D3(BJ)": -0.24, "rev-vdW-DF2": -0.19, "RPBE": 1.19, "ωB97M-V on a cluster": -0.14}], "agreement": {"margin": 0.03, "all methods but RPBE and ωB97M-V on a cluster": {"on_each_member's_sign": {"agree": 1, "disagree": 0, "too_close_to_tell": 1}, "on_each_pair's_order": {"agree": 1, "disagree": 0}}, "all methods": {"on_each_member's_sign": {"agree": 0, "disagree": 2}, "on_each_pair's_order": {"agree": 1, "disagree": 0}}, "HSE06-D3(BJ) against r²SCAN+rVV10": {"on_each_member's_sign": {"agree": 1, "disagree": 0, "too_close_to_tell": 1}, "on_each_pair's_order": {"agree": 1, "disagree": 0}, "mean_difference": -0.125, "mean_absolute_difference_as_percent_of_the_mean_size": 192.3, "mean_absolute_difference_in_changes_between_members_as_percent_of_their_mean_size": 11.1}, "rev-vdW-DF2 against r²SCAN+rVV10": {"on_each_member's_sign": {"agree": 1, "disagree": 0, "too_close_to_tell": 1}, "on_each_pair's_order": {"agree": 1, "disagree": 0}, "mean_difference": -0.08, "mean_absolute_difference_as_percent_of_the_mean_size": 123.1, "mean_absolute_difference_in_changes_between_members_as_percent_of_their_mean_size": 0.0}, "RPBE against r²SCAN+rVV10": {"on_each_member's_sign": {"agree": 0, "disagree": 1, "too_close_to_tell": 1}, "on_each_pair's_order": {"agree": 1, "disagree": 0}, "mean_difference": 1.29, "mean_absolute_difference_as_percent_of_the_mean_size": 1984.6, "mean_absolute_difference_in_changes_between_members_as_percent_of_their_mean_size": 22.2}, "ωB97M-V on a cluster against r²SCAN+rVV10": {"on_each_member's_sign": {"agree": 1, "disagree": 0, "too_close_to_tell": 1}, "on_each_pair's_order": {"agree": 1, "disagree": 0}, "mean_difference": -0.035, "mean_absolute_difference_as_percent_of_the_mean_size": 53.8, "mean_absolute_difference_in_changes_between_members_as_percent_of_their_mean_size": 11.1}}}, {"quantity": "the adsorption energy, in eV", "methods_and_checks": ["Plane-wave PAW DFT on slabs in VASP 6.6.1, with no zero-point terms. A learned potential proposed the structures, r²SCAN+rVV10 converged them, and any other method is a single point on those. This sort of step hasn't been checked against measurements. Where 17 of our saddles' energies from the gas were set against experiments, mostly for small molecules on silicon and metals, r²SCAN+rVV10 was off by 0.38 eV on average (70% of their mean size), and too low in 16. On the same structures the error was 0.30 eV (55%) in rev-vdW-DF2, 0.28 eV (51%) in RPBE. These checks, and any counts of repeated searches, are from calculations in our DFT code, another code. On our DFT code's structures for 81 cases, VASP's barriers and energies differed from that code's by a mean 0.016 eV in r²SCAN+rVV10 (1.4% of their mean size), by 0.009 eV or less in HSE06-D3(BJ) and RPBE (under 1%), and by 0.031 eV in rev-vdW-DF2 (3%). In the 38 quickest of 64 cases that were repeated whole, r²SCAN+rVV10's values differed by a median 0.013 eV (1%). But three of those searches ended with another path or site, and had values up to fourfold, or 1.5 eV, apart. RPBE has no dispersion term, so can put a state that dispersion binds, as it does a large adsorbed molecule, far too high. The methods' agreement is therefore also counted without it. A value “on a cluster” is a hybrid's on the slab, corrected to the named method on a cluster that is cut from it, and so isn't independent of that hybrid's."], "members": [{"member": "Se(SiMe₃)₂", "note": "In its adsorbed state a bond of the surface's own has already changed.", "r²SCAN+rVV10": -1.08, "HSE06-D3(BJ)": -1.28, "rev-vdW-DF2": -1.08, "RPBE": 0.01, "ωB97M-V on a cluster": -1.14}, {"member": "Te(SiMe₃)₂", "note": "In its adsorbed state a bond of the surface's own has already changed.", "r²SCAN+rVV10": -1.22, "HSE06-D3(BJ)": -1.39, "rev-vdW-DF2": -1.19, "RPBE": 0.01, "ωB97M-V on a cluster": -1.23}], "agreement": {"margin": 0.03, "all methods but RPBE and ωB97M-V on a cluster": {"on_each_member's_sign": {"agree": 2, "disagree": 0}, "on_each_pair's_order": {"agree": 1, "disagree": 0}}, "all methods": {"on_each_member's_sign": {"agree": 0, "disagree": 0, "too_close_to_tell": 2}, "on_each_pair's_order": {"agree": 0, "disagree": 0, "too_close_to_tell": 1}}, "HSE06-D3(BJ) against r²SCAN+rVV10": {"on_each_member's_sign": {"agree": 2, "disagree": 0}, "on_each_pair's_order": {"agree": 1, "disagree": 0}, "mean_difference": -0.185, "mean_absolute_difference_as_percent_of_the_mean_size": 16.1, "mean_absolute_difference_in_changes_between_members_as_percent_of_their_mean_size": 21.4}, "rev-vdW-DF2 against r²SCAN+rVV10": {"on_each_member's_sign": {"agree": 2, "disagree": 0}, "on_each_pair's_order": {"agree": 1, "disagree": 0}, "mean_difference": 0.015, "mean_absolute_difference_as_percent_of_the_mean_size": 1.3, "mean_absolute_difference_in_changes_between_members_as_percent_of_their_mean_size": 21.4}, "RPBE against r²SCAN+rVV10": {"on_each_member's_sign": {"agree": 0, "disagree": 0, "too_close_to_tell": 2}, "on_each_pair's_order": {"agree": 0, "disagree": 0, "too_close_to_tell": 1}, "mean_difference": 1.16, "mean_absolute_difference_as_percent_of_the_mean_size": 100.9, "mean_absolute_difference_in_changes_between_members_as_percent_of_their_mean_size": 100.0}, "ωB97M-V on a cluster against r²SCAN+rVV10": {"on_each_member's_sign": {"agree": 2, "disagree": 0}, "on_each_pair's_order": {"agree": 1, "disagree": 0}, "mean_difference": -0.035, "mean_absolute_difference_as_percent_of_the_mean_size": 3.0, "mean_absolute_difference_in_changes_between_members_as_percent_of_their_mean_size": 35.7}}}, {"quantity": "the reaction energy, in eV", "methods_and_checks": ["Plane-wave PAW DFT on slabs in VASP 6.6.1, with no zero-point terms. A learned potential proposed the structures, r²SCAN+rVV10 converged them, and any other method is a single point on those. This sort of step hasn't been checked against measurements. Where 17 of our saddles' energies from the gas were set against experiments, mostly for small molecules on silicon and metals, r²SCAN+rVV10 was off by 0.38 eV on average (70% of their mean size), and too low in 16. On the same structures the error was 0.30 eV (55%) in rev-vdW-DF2, 0.28 eV (51%) in RPBE. These checks, and any counts of repeated searches, are from calculations in our DFT code, another code. On our DFT code's structures for 81 cases, VASP's barriers and energies differed from that code's by a mean 0.016 eV in r²SCAN+rVV10 (1.4% of their mean size), by 0.009 eV or less in HSE06-D3(BJ) and RPBE (under 1%), and by 0.031 eV in rev-vdW-DF2 (3%). In the 38 quickest of 64 cases that were repeated whole, r²SCAN+rVV10's values differed by a median 0.013 eV (1%). But three of those searches ended with another path or site, and had values up to fourfold, or 1.5 eV, apart. RPBE has no dispersion term, so can put a state that dispersion binds, as it does a large adsorbed molecule, far too high. The methods' agreement is therefore also counted without it. A value “on a cluster” is a hybrid's on the slab, corrected to the named method on a cluster that is cut from it, and so isn't independent of that hybrid's."], "members": [{"member": "Se(SiMe₃)₂", "r²SCAN+rVV10": -0.62, "HSE06-D3(BJ)": -0.66, "rev-vdW-DF2": -0.62, "RPBE": -0.26}, {"member": "Te(SiMe₃)₂", "r²SCAN+rVV10": -0.78, "HSE06-D3(BJ)": -0.82, "rev-vdW-DF2": -0.78, "RPBE": -0.34}], "agreement": {"margin": 0.03, "all methods but RPBE": {"on_each_member's_sign": {"agree": 2, "disagree": 0}, "on_each_pair's_order": {"agree": 1, "disagree": 0}}, "all methods": {"on_each_member's_sign": {"agree": 2, "disagree": 0}, "on_each_pair's_order": {"agree": 1, "disagree": 0}}, "HSE06-D3(BJ) against r²SCAN+rVV10": {"on_each_member's_sign": {"agree": 2, "disagree": 0}, "on_each_pair's_order": {"agree": 1, "disagree": 0}, "mean_difference": -0.04, "mean_absolute_difference_as_percent_of_the_mean_size": 5.7, "mean_absolute_difference_in_changes_between_members_as_percent_of_their_mean_size": 0.0}, "rev-vdW-DF2 against r²SCAN+rVV10": {"on_each_member's_sign": {"agree": 2, "disagree": 0}, "on_each_pair's_order": {"agree": 1, "disagree": 0}, "mean_difference": 0.0, "mean_absolute_difference_as_percent_of_the_mean_size": 0.0, "mean_absolute_difference_in_changes_between_members_as_percent_of_their_mean_size": 0.0}, "RPBE against r²SCAN+rVV10": {"on_each_member's_sign": {"agree": 2, "disagree": 0}, "on_each_pair's_order": {"agree": 1, "disagree": 0}, "mean_difference": 0.4, "mean_absolute_difference_as_percent_of_the_mean_size": 57.1, "mean_absolute_difference_in_changes_between_members_as_percent_of_their_mean_size": 50.0}}}]}